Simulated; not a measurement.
{"formula": "SrGa2As2O7", "space_group": "R32", "property": "point defect", "of": {"defect": "Mg on Ga's site"}, "method": {"name": "r²SCAN supercell at one k-point, searched from several starting structures in PBEsol, corrected for its size, and set against HSE06's band edges", "program": "VASP 6.6.1, with our DFT code for the band edges and the permittivity, and pydefect 0.10.1 for the correction", "known_error": "Twenty-four acceptors' levels were 0.26 eV from measured ones on average, and mostly too deep; formation energies were 0.5 eV off for Schottky and Frenkel pairs, nearly all in halides, and a like calculation of neutral oxygen vacancies was 0.8 eV off."}, "notes": ["Charges from +3 to −1 were calculated, in a supercell of 48 atoms whose images lie 10.1 Å apart. There, at one mean-value k-point, away from Γ, VASP relaxed 16 defect structures with PBEsol, and then, with r²SCAN, the best at each charge that the defect held. A relaxation stops, often at its first step in the second functional, once it is predicted to gain under 4 meV more in the first or 8 meV in the second, and that gain is counted. One that runs out of steps may have up to 50 meV left. The size correction (after Kumagai and Oba) uses a static permittivity of 5.5 to 11.3 by axis.", "Only the nearest neighbours are listed, so longer bonds may be left out.", "The remaining notes are on the crystal's structure and ground state.", "The gap in r²SCAN is typically 20 to 30% too narrow, by our tests."], "caution": "Some of these results are doubtful; see the notes after them.", "structure": {"cell": {"a": 5.26, "c": 24.33}, "sites": [["Sr", "3a", 0, 0, 0], ["Ga", "6c", 0, 0, 0.4275], ["As", "6c", 0, 0, 0.231], ["O", "3b", 0, 0, 0.5], ["O", "18f", 0.0209, 0.4006, 0.9353]], "relaxed_in": "r²SCAN", "starting_structure": "a calculated one from the Open Quantum Materials Database"}, "values": {"stable_charges": null, "transition_levels": null, "formation_energy_with_fermi_level_at_valence_band_top_eV": null, "formation_energy_with_fermi_level_in_mid_gap_eV": null}, "ground_state": {"method": "r²SCAN", "program": "our DFT code", "energy_above_hull_meV_per_atom": 10, "magnetic_order": "none"}, "notes_on_the_results": {"notes": ["The perfect crystal gains by a distortion that a defect or a carrier set off in another calculation, so it is probably unstable at 0 K, and these numbers are for the undistorted form.", "The band edges are HSE06's, by our DFT code, 5.4 eV apart. Aligned by the mean electrostatic potential, HSE06's valence-band top lies 0.53 eV below r²SCAN's, and its conduction-band bottom 0.37 eV above r²SCAN's, whose gap is 4.48 eV with the supercell's settings. Unless it is said below, a deep level stays put while those edges move, so its depth changes by that edge's shift.", "The defect's levels aren't settled, since at a charge of +3, +2, +1 and 0 the whole cell rearranged. Started from the same rearrangement, the perfect supercell gains nothing that matters in PBEsol, so the rearrangement is the defect's own, and reaches too far for this cell.", "The study goes on without counting those runs of the defect, so none of the numbers below is settled. That leaves no calculated state at a charge of +3 and +2, though one there may be stable. It may lie far lower, so any formation energy below may be far too high, and any charge beyond those that were calculated is a guess. As the Fermi level rises through the gap, the defect's charge goes from 0 to −1. (0/−1) lies 1.81 eV above the valence-band top and 3.57 eV below the conduction-band bottom: its hole traps itself on and around one As (one with 3 O neighbours). That comes from the closed shell's own orbital, counted from the band edge, which avoids the self-interaction that spreads such a carrier. This level moves with that edge, so HSE06's shift is no part of its depth. In our tests a carrier that spreads this far over its neighbours came out 0.2 to 0.3 eV too deep in a cell of the usual size. A missing state could only deepen the acceptor level.", "At a charge of −1, it has 4 O at 1.85 to 1.95 Å, where Ga had 4 O at 1.76 to 1.86 Å. At a charge of 0 the defect has the trapped hole. 33% of its orbital is on one As, with 58% in all on four O nearby. The As's 3 bonds to O, of 1.75 to 1.81 Å, shorten by 0.04 Å. At one O, the angle between its two bonds closes from 177° to 143°. Of the atoms that hold it, one As and one O close from 3.29 to 2.49 Å.", "Formation energy, not settled: 0.81 eV with the Fermi level in mid-gap (1.69 eV at the valence-band top and −1.88 eV at the conduction-band bottom), under the conditions of growth that favour the defect most, with chemical potentials, counted from the elements at 0 K, of −4.23 eV for Mg and −2.01 eV for Ga, in equilibrium with elemental As, solid Ga₂O₃ from the Materials Project, solid SrAs₂O₄ (structure by analogy), solid MgAs₂O₄ (structure by analogy) and solid Sr₃(AsO₄)₂ from the Materials Project. Where the energy is below zero, the defect would form until it had moved the Fermi level. These energies put the crystal 10 meV per atom above its competing phases of other formulas, which is within the functional's error, so it is taken as level with them, which narrows the chemical potentials' range or fixes them.", "At a charge of 0 the defect can capture an electron from the conduction-band bottom, which frees 3.57 eV. Its luminescence isn't settled, since its levels aren't, so these numbers are only for information. The atoms then move, by 8.0 amu^½ Å in mass-weighted distance, and give 1.42 eV to phonons, so the emission peaks at 2.15 eV. Of that relaxation, 0.42 eV is the correction for the cell's size, mostly for the ions' polarisation beyond it. The motion and its forces are only those within the cell. By the forces that set off that motion, the phonons' mean energy is 56 meV, and so the Huang–Rhys factor is 25. That makes the band 0.66 eV wide at half its height in the cold, and 0.74 eV at 300 K. The two states' parabolas cross 0.82 eV up, which is the classical barrier to capture without light. Any error in HSE06's gap passes into these energies.", "At a charge of +3, +2, +1 and 0 at least one starting structure didn't settle, or rearranged the whole cell, and is left out.", "These further numbers aren't settled. States at a charge of +3, +2, +1 and 0 aren't counted, since the whole cell rearranged. If they are counted, then by r²SCAN's own states, at +3, +2, +1, 0 and −1, without the trapped one, (+3/+1) lies 1.13 eV above the valence-band top, (+1/−1) lies 1.83 eV above the valence-band top, the uncounted state at a charge of +2 misses being stable by 3.81 eV and the uncounted state at a charge of 0 misses being stable by 0.63 eV."]}, "run_times": {"this_property": ["Our DFT code, r²SCAN single point (12 atoms, 49 k-points): 8 s on 4 vCPUs (AMD EPYC).", "Our DFT code, HSE06 single point with band energies (12 atoms, 36 k-points, bands at 2 k-points): 37 s on 16 vCPUs (AMD EPYC).", "Our DFT code, r²SCAN single point with band energies (12 atoms, 108 k-points, bands at 4 k-points): 11 s on 4 vCPUs (AMD EPYC).", "Our DFT code, r²SCAN DFPT Γ-point phonons, permittivity and Born charges with their ground state (12 atoms, 49 k-points, further k-points of its own for the field's response): 16 s on 16 vCPUs (AMD EPYC).", "pydefect, finite-size charge corrections, 33 runs: 2 to 4 s each on 4 vCPUs (AMD EPYC), summing to 96 s.", "Its runs, timed or not, include those on the perfect crystal, and any on an element, but not those behind its hull of competing phases."]}}